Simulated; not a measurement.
{"formula": "Rb3PaGe2Se6", "space_group": "C2/m", "property": "orbital make-up of the electronic states", "method": {"name": "r²SCAN+rVV10, with Löwdin's projections of the states", "program": "our DFT code", "known_error": "In our tests on 61 crystals, our DFT code and VASP agreed within 0.05 eV on a centre and 1 point on a share nine times in ten, but another choice of orbitals often changes a share by 10 to 60% of itself, and typically moves a centre by 0.1 eV, or by 0.3 for an early metal's d and 0.7 for a metal's p."}, "notes": ["Our DFT code projects the states on free atoms' orbitals, made orthogonal by Löwdin's method, and our own script averages over energy, so counts and shares are approximate.", "A shell's centre is the mean energy of the middle 80% of its filled states, over all its element's atoms, and its marks are the means around their 10% and 90% points. Its count includes its share of the bonds, so a formally empty shell has one too.", "Energies are from the valence-band top, and states are counted down to −12 eV, or −17 for Rb 4p, Pa 6d, Ge 4s, Ge 4p and Se 4p. A shell may have gaps between its marks, so its centre is a mean and needn't be a level. Weight in a distant band can pull a mark far out, and the centre too.", "In reality the 5f states of Pa are much changed by spin–orbit coupling and by correlation, which are left out, so their figures are only a rough guide.", "The shares of the highest filled and the lowest empty state are means over any states that are degenerate with them. Those within 0.3 eV can differ, since a flatter band nearby can outweigh that state.", "The rest of the states lies in shells that aren't named, such as most elements' outer s, or in no orbital, as between the atoms. Most metals' empty p shells aren't projected on, so their neighbours' counts and shares take in part of that weight.", "The d shell of Pa is wide enough to take in part of the neighbours' states, so its weight in the filled states can be too high.", "These states are calculated without spin–orbit coupling, which would split Rb 4p and Se 4p.", "The remaining notes are on the crystal's structure and ground state.", "Few compounds of Pa have been made, so a missing competing phase is likelier than usual.", "The gap in r²SCAN+rVV10 is typically 20 to 30% too narrow, by our tests.", "With spin–orbit coupling a gap in r²SCAN+rVV10 is usually too narrow, so it needn't be nearer the real one than the gap without."], "structure": {"cell": {"a": 7.257, "b": 12.557, "c": 8.122, "beta": 107.22}, "sites": [["Rb", "2a", 0, 0, 0], ["Rb", "4g", 0, 0.3278, 0], ["Pa", "2d", 0, 0.5, 0.5], ["Ge", "4h", 0, 0.1659, 0.5], ["Se", "4i", 0.2387, 0, 0.6924], ["Se", "8j", 0.2261, 0.3371, 0.6901]], "relaxed_in": "r²SCAN+rVV10", "starting_structure": "a calculated one from the Alexandria database"}, "values": {"filled_shells": {"Rb 4p": {"electrons_per_atom": 6.0, "centre_eV": -11.12, "lower_mark_eV": -11.6, "upper_mark_eV": -10.9}, "Pa 6d": {"electrons_per_atom": 2.8, "centre_eV": null, "lower_mark_eV": null, "upper_mark_eV": -0.8}, "Pa 5f": {"electrons_per_atom": 1.6, "centre_eV": -1.21, "lower_mark_eV": -2.3, "upper_mark_eV": -0.3}, "Ge 4s": {"electrons_per_atom": 1.9, "centre_eV": -6.25, "lower_mark_eV": -9.4, "upper_mark_eV": -0.5}, "Ge 4p": {"electrons_per_atom": 1.8, "centre_eV": null, "lower_mark_eV": null, "upper_mark_eV": -1.9}, "Se 4p": {"electrons_per_atom": 4.6, "centre_eV": -2.01, "lower_mark_eV": -4.0, "upper_mark_eV": -0.9}}, "shares_within_0.3_eV_of_the_valence_band_top_percent": {"Se 4p": 58, "Ge 4s": 21, "Pa 5f": 15, "Pa 6d": 3, "Ge 4p": 1, "the rest": 3}, "shares_within_0.3_eV_of_the_conduction_band_bottom_percent": {"Pa 5f": 93, "Ge 4p": 3, "Se 4p": 2, "the rest": 1}, "shares_of_the_highest_filled_state_percent": {"Se 4p": 59, "Ge 4s": 22, "Pa 5f": 17, "the rest": 3}, "shares_of_the_lowest_empty_state_percent": {"Pa 5f": 95, "Ge 4p": 2, "the rest": 2}}, "ground_state": {"method": "r²SCAN+rVV10", "program": "our DFT code", "energy_above_hull_meV_per_atom": 58, "magnetic_order": "none"}, "notes_on_the_results": {"notes": ["Part of Pa 6d lies far down, among the s bands, which pull its lower mark down to −12.5 eV, and can pull its centre too, which comes out at −3.95 eV, so neither is given as a value.", "Part of Ge 4p lies far down, among the s bands, which pull its lower mark down to −11.0 eV, and can pull its centre too, which comes out at −3.69 eV, so neither is given as a value.", "The highest energy at which Rb 4p holds most of the states is −10.65 eV, and the next band begins 2.70 eV above that."]}, "run_times": {"this_property": ["Our DFT code, r²SCAN+rVV10 single point with density of states (12 atoms, 4×4×4 k-mesh, 567-point k-mesh for the density of states): 77 s on 16 vCPUs (Intel Xeon)."]}}